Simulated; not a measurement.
{"material": "amorphous Sn₇₉Ga₁₃In₈ oxide", "nominal_atomic_percent": {"Ga": 4.49, "In": 2.76, "O": 65.46, "Sn": 27.29}, "how_its_cells_were_made": "The learned potential PET-MAD-S 1.6 cooled 6 melts of about 100 atoms (starting temperature 3300 to 3700 K) at 73 to 81 K/ps, with its pressure corrected to DFT's, to 45% of their starting temperature, and then to 300 K in a few ps. VASP, in r²SCAN+rVV10 without spin, then relaxed each glass's atoms and volume at 0 K. Springs kept the hot anions from pairing. So fast a quench leaves more disorder than a real glass has, and the composition may really crystallise or unmix.", "cell": "Number 4 of 6. One cell's values scatter about the glass's.", "atoms_in_the_cell": {"Ga": 5, "In": 3, "O": 66, "Sn": 27}, "structure": {"method": "A learned potential's quench, last relaxed in r²SCAN+rVV10 by our DFT code.", "cubic_cell_side_angstrom": 10.823, "positions_angstrom": {"Ga": [[7.08, 3.26, 4.83], [7.54, 9.8, 10.27], [3.09, 8.23, 7.07], [5.35, 10.75, 7.92], [3.17, 3.37, 1.92]], "In": [[1.95, 3.04, 7.59], [5.49, 7.79, 9.38], [9.01, 6.25, 4.03]], "O": [[9.28, 2.88, 0.03], [2.23, 4.19, 5.81], [10.61, 2.36, 5.0], [10.06, 6.3, 10.24], [4.63, 0.99, 1.19], [9.93, 5.52, 2.04], [3.63, 7.2, 8.59], [0.25, 0.4, 9.93], [8.06, 7.63, 2.63], [10.67, 2.81, 2.48], [10.74, 2.97, 7.94], [5.17, 6.68, 2.38], [4.13, 9.11, 2.26], [1.29, 5.43, 8.81], [0.09, 5.34, 4.61], [8.01, 1.65, 5.31], [7.12, 7.19, 8.21], [10.3, 0.34, 1.5], [2.39, 1.73, 9.18], [6.64, 3.08, 0.67], [3.64, 0.07, 4.14], [3.68, 4.21, 8.09], [1.03, 8.65, 9.61], [10.34, 7.95, 4.71], [8.3, 1.92, 2.57], [4.82, 3.93, 2.51], [1.93, 7.14, 3.14], [9.06, 8.9, 10.69], [5.25, 3.45, 5.53], [1.44, 7.28, 6.95], [8.06, 6.79, 5.75], [8.42, 1.33, 8.21], [8.16, 3.87, 6.29], [1.11, 0.12, 3.59], [8.98, 10.34, 4.21], [5.68, 1.83, 8.94], [4.85, 8.87, 7.05], [5.15, 5.85, 10.23], [1.87, 4.58, 2.49], [10.74, 7.87, 1.52], [2.49, 8.75, 5.1], [6.53, 9.67, 8.81], [6.55, 8.42, 0.35], [2.26, 1.77, 1.24], [2.82, 2.57, 3.68], [2.08, 10.02, 0.64], [2.68, 1.52, 6.25], [9.84, 5.67, 7.71], [9.71, 8.58, 7.75], [5.49, 0.6, 6.17], [10.72, 0.1, 6.27], [7.85, 4.42, 3.57], [5.65, 8.31, 4.41], [8.1, 4.21, 9.03], [2.58, 6.42, 0.44], [5.81, 5.84, 6.55], [6.7, 10.34, 2.78], [3.42, 6.5, 5.26], [7.52, 9.51, 6.12], [4.06, 10.61, 9.38], [0.81, 3.79, 10.69], [3.76, 3.7, 0.04], [7.42, 0.66, 0.11], [7.64, 5.42, 0.93], [5.98, 1.76, 3.8], [2.27, 9.9, 7.37]], "Sn": [[5.65, 5.04, 1.14], [1.11, 3.64, 4.13], [10.26, 4.42, 9.34], [7.85, 5.49, 7.41], [6.96, 0.05, 4.75], [9.39, 2.14, 6.69], [3.79, 7.71, 3.65], [8.74, 3.78, 1.83], [0.35, 1.96, 0.49], [1.82, 10.67, 5.48], [2.95, 0.04, 2.24], [0.09, 9.55, 0.43], [0.12, 7.22, 8.48], [4.23, 1.81, 4.95], [2.03, 10.47, 9.26], [4.11, 4.92, 6.25], [4.12, 1.81, 10.19], [10.05, 1.01, 3.41], [1.05, 6.16, 1.56], [6.21, 8.43, 2.34], [1.22, 6.96, 5.03], [9.55, 9.3, 5.96], [3.16, 5.47, 9.65], [8.88, 7.08, 0.87], [7.55, 2.34, 9.67], [6.39, 7.82, 6.29], [6.51, 1.34, 1.83]]}}, "density": {"method": "The volume that VASP's r²SCAN+rVV10 gave after the learned potential's quench.", "known_error": "It was 4% from the measured density (root mean square) in 45 oxide glasses and dense films.", "g_per_cm3": 6.49}, "thermal_conductivity": {"method": "Calculated by the harmonic theory of Allen and Feldman, in r²SCAN+rVV10 without spin, by our plane-wave PAW DFT code. That relaxed the cell's atoms again at its volume, to 0.003 eV/Å, and found its force constants by perturbation theory, at 500 eV and Γ. They were interpolated to 4×4×4 wavevectors, with the long-ranged forces of the Born charges. A mode's diffusivity sums its couplings to the others by the heat flux, and we gave that sum's delta function a Gaussian's standard deviation of 1.1 meV, which is four spacings of the lower half of the modes. The modes have Bose–Einstein statistics, and the structure is frozen at every temperature. Anharmonicity, the long free paths of sound waves, any electrons' heat and a film's interfaces are left out.", "known_error": "It usually reads low, and it failed its check on films. For about 55 bulk oxide glasses at room temperature, it gave a median 0.8 of the measured value, and 0.65 to 1.1 for eight in ten. About a quarter of those were measured as diffusivities, which we multiplied by our own heat capacities. For 19 oxide and nitride films the median was 0.8 too, but that range was 0.5 to 1.6, and it predicted the changes between one laboratory's films no better than assuming none. In–Zn and In–Ga–Zn oxides read 0.45 to 0.75, and no oxide of Hf or Zr could be checked. Other temperatures are nearly unchecked, and the cold values can be much lower still, as Si₃N₄'s was at 100 K.", "at_300_k_w_per_m_k": 0.839, "along_x_y_and_z_at_300_k_w_per_m_k": [0.856, 0.829, 0.834], "by_temperature_w_per_m_k": {"100 K": 0.453, "150 K": 0.606, "200 K": 0.712, "250 K": 0.787, "300 K": 0.839, "400 K": 0.905, "500 K": 0.941, "600 K": 0.962}}, "dielectric_response": {"method": "Perturbation theory in r²SCAN+rVV10 by our DFT code, on a shifted 2×2×2 mesh, with the ions' part from the harmonic modes at Γ. One soft mode can dominate that part in a cell.", "known_error": "These weren't themselves checked against measurements. In 356 oxide cells both constants were a median 2% above those of a method in VASP, whose static constant erred by about 25% against measured oxides. That one was 1.6 to 1.8 times too high for five of nine films with much La or Zr, and only 0.4 to 0.6 of the four highest measured constants, those of Nb₂O₅, SrTa₂O₆, LaLuO₃ and a bismuth borate.", "electronic_dielectric_constant": 4.22, "static_dielectric_constant": 16.2, "mean_born_charges_e": {"Ga": 3.14, "In": 3.41, "O": -2.08, "Sn": 4.13}}, "run_times": ["r²SCAN+rVV10 relaxation, perturbation theory with a field and Allen–Feldman sums in our DFT code (101 atoms): 681 s on 16 vCPUs (AMD EPYC)."]}